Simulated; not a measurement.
{"fragment": "cyclo[CH(SiI2)CHCHCHCH]", "formula": "SiC5H5I2", "face": "Mo₃Si(110)", "about": "Part of a network of reactions for the thermal atomic layer deposition of Mo3Si on itself. The slab was cut from the crystal at rev-vdW-DF2's lattice (a = 4.891 Å), and is 6.7 Å thick, with its lowest 44% of atoms held and Si outermost. In rev-vdW-DF2 it had the lowest surface energy of 15 endings of 5 low-index faces that aren't polar, each in its smallest cell, at chemical potentials midway between those of the film's equilibria with its two neighbouring solids. In rev-vdW-DF2's tests of this slab with Cl, CO and an adatom, a finer k-mesh than the energies' moved an energy of adsorption by up to 0.008 eV (0.5%), a wider cell (where the site was the same) by 0.005 eV (0.3%), and more held layers by 0.05 eV (3.1%), where the percentages are of those energies' mean size.", "method": "Plane-wave PAW DFT. rev-vdW-DF2 made the structures and vibrations, from starts that learned potentials proposed, and r²SCAN+rVV10, optB88-vdW and RPBE are single points on those structures. optB88-vdW is close kin to rev-vdW-DF2, so their agreement shows little, and RPBE has no dispersion, so it binds large fragments too weakly. A star marks what is adsorbed. Each fragment is alone in its cell on a clean face, where a film that grows is crowded and rough. Energies are electronic, with no zero-point energy unless they say so. The slab is Mo48Si24, with its lowest 32 atoms held, in a cell of 1.35 nm² by 25 Å, with a dipole correction. Its k-mesh is 2×2 shifted for structures and 3×3 shifted for energies, which are extrapolated from a Gaussian smearing of 0.2 eV. Each energy had a search for lower electronic states. rev-vdW-DF2's also tested for a magnet, and the other methods have spin only where it found one. Free molecules and solids were relaxed in rev-vdW-DF2 too, in cells and meshes of their own, and each method has one cutoff for them and the slab. Atoms count as bonded within 1.22 times the sum of their covalent radii plus 0.1 Å, and hollows of different stacking aren't told apart. Wavenumbers are with the slab held still, so by the reduced mass the stretch of a bond to one of its atoms is too low, by up to about half where that atom is much the lighter.", "search": "The learned potential PET-MAD relaxed 112 starts, which were made by docking it at random sites. It then tried 96 changes to the lowest. Another learned potential relaxed 144 more starts. DFT relaxed 5 of the proposed structures.", "known_errors": ["Against 9 binding energies of H, O and small molecules on Ru, Rh and Ir, derived from measurements, the mean absolute error was 0.33 eV (29% of the mean size) in rev-vdW-DF2, 0.49 (43%) in r²SCAN+rVV10, 0.33 (29%) in optB88-vdW and 0.29 (25%) in RPBE. In rev-vdW-DF2, all of them were too strong. RPBE's error is mostly that of NH₃ and two alkanes, which it binds too weakly or not at all. In rev-vdW-DF2, 7 differences between them of over 0.2 eV (0.61 on average) were 25% off, and 100% had the right sign. So rev-vdW-DF2 missed our pass mark (0.2 eV and 25%, with differences under 50% off and 85% right in sign). Trends between faces are barely tested. No measured case had a halogen, a precursor or a large ligand, or was on Mo or a compound.", "A random 75 early fragments were searched again, about three times as hard and from another seed. In rev-vdW-DF2 that found a state over 0.1 eV lower (3% of a mean formation energy) in 6 of them, by at most 0.8 eV. The larger ones among them had had about 50 to 65 starts on PET-MAD, where later ones have 112."], "first_starts_that_became_something_else_on_PET-MAD": {"cyclo[CH(Si)CHCHCHCH]* + 2 I*": 17, "cyclo[CH(SiI)CHCHCHCH]* + I*": 16, "[I][Si]1([I])[CH]2[CH][CH][CH][CH]21*": 3, "cyclo[C(SiI2)CHCHCHCH]* + H*": 1, "others": 6}, "formation_energy_eV": {"reaction": "2 HI(g) + SiH4(g) + 5 CH4(g) → cyclo[CH(SiI2)CHCHCHCH]* + 10.5 H2(g)", "rev-vdW-DF2": 1.86, "r²SCAN+rVV10": 2.61, "optB88-vdW": 1.92, "RPBE": 4.72, "range": "2.86 eV, 103% of their mean size (0.75 eV without RPBE)", "signs": "agree"}, "in_rev-vdW-DF2": {"bonded": "I to 1 Mo; Si to 1 Mo and 1 Si; C to 1 Mo (×2); C to 1 Mo and 1 Si; C to 1 Si", "bonds_to_the_slab_Å": {"I1–Mo(s)": [3.09], "Si2–Mo(s)": [2.47], "Si2–Si(s)": [2.93], "C6–Mo(s)": [2.22], "C8–Si(s)": [2.14], "C8–Mo(s)": [2.47], "C10–Mo(s)": [2.23], "C12–Si(s)": [1.95]}, "own_bonds_Å": {"I1–Si2": 2.73, "Si2–I3": 2.52, "Si2–C4": 1.92, "C4–C6": 1.52, "C6–C8": 1.48, "C8–C10": 1.52, "C4–C12": 1.55, "C10–C12": 1.54}, "bader_charge_e": -1.6, "bader_charges_e": {"I1": -0.37, "Si2": 1.2, "I3": -0.49, "C4": -0.6, "C6": -0.22, "C8": -0.45, "C10": -0.24, "C12": -0.58}, "work_function_eV": {"clean": 4.7, "with_it": 4.61}, "d_band_centre_of_the_bonded_atoms_when_clean_eV": -0.28, "largest_move_of_a_slab_atom_Å": 0.24, "poses_and_their_eV_above_it_on_the_structures_mesh": [["I to 1 Mo; Si to 1 Mo and 1 Si; C to 1 Mo (×2); C to 1 Mo and 1 Si; C to 1 Si", 0.0], ["I to 1 Mo (×2); Si to 1 Mo", 0.3], ["I to 1 Mo; Si to 1 Mo; C to 1 Mo", 0.44], ["I to 1 Mo (×2); Si to 1 Mo", 0.45], ["I to 1 Mo; Si to 1 Mo; C to 1 Mo; C to 2 Mo and 1 Si; H to 1 Mo; C to 1 Si", 0.73]], "structure_Å": "I1 0.00 0.00 2.52; Si2 0.44 -2.60 1.84; I3 -1.20 -3.84 3.31; C4 2.16 -3.20 2.46; H5 2.26 -3.20 3.56; C6 3.29 -2.43 1.80; H7 3.55 -1.45 2.21; C8 4.41 -3.38 1.57; H9 5.31 -3.16 2.18; C10 3.88 -4.80 1.63; H11 4.39 -5.43 2.38; C12 2.36 -4.62 1.87; H13 1.91 -5.43 2.45; Mo(s) -0.65 0.41 -0.47; Mo(s) 0.15 -2.62 -0.61; Si(s) 1.61 -4.62 0.07; Mo(s) 3.41 -2.31 -0.41; Si(s) 5.78 -3.28 -0.07; Mo(s) 4.13 -5.48 -0.48"}, "run_times": ["a search for a fragment's poses with the learned potential PET-MAD (85 atoms): 1,132 s on 16 vCPUs (Intel Xeon).", "relaxations with a learned potential, and not DFT (85 atoms): 27 s on one shared H100.", "rev-vdW-DF2 relaxation of a slab, 6 runs (72 to 85 atoms): 31 to 892 s each on 16 vCPUs (AMD EPYC, Intel Xeon).", "rev-vdW-DF2 single point on a slab, with a search for lower electronic states, 3 runs (72 to 85 atoms): 15 to 388 s each on 16 vCPUs (AMD EPYC).", "r²SCAN+rVV10 single point on a slab, with a search for lower electronic states, 2 runs (72 to 85 atoms): 108 to 517 s each on 16 vCPUs (AMD EPYC, Intel Xeon).", "optB88-vdW single point on a slab, with a search for lower electronic states, 2 runs (72 to 85 atoms): 43 to 92 s each on 16 vCPUs (AMD EPYC).", "RPBE single point on a slab, with a search for lower electronic states, 2 runs (72 to 85 atoms): 35 to 49 s each on 16 vCPUs (AMD EPYC).", "rev-vdW-DF2 force constants of an adsorbate by finite differences in the DFT code, 3 runs (85 atoms): 426 to 919 s each on 16 vCPUs (AMD EPYC, Intel Xeon)."]}